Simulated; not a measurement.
{"formula": "La6Pd2Ga", "space_group": "Immm", "property": "Bader charges", "method": {"name": "r²SCAN, with Bader's analysis of the density", "program": "our DFT code", "known_error": "In our tests on over 100 crystals, our DFT code's and VASP's mean charges of an element differed by 0.01 e in the median, and by about 0.3 e at most, in perchlorates, where our DFT code's match a calculation with all the electrons."}, "notes": ["Sites are numbered by element in the order of the structure's list, and are given only where an element's atoms differ by 0.05 e or more.", "A Bader charge is not an oxidation state: in a salt it's usually smaller, and in an alloy it also counts how the atoms share the space.", "Our own script averages the atoms' charges, and gives any maximum of the density on a bond between two like atoms of a non-metal or metalloid to those atoms.", "Electrons between the atoms, as in an electride, count as an atom's unless the density has a maximum there."], "caution": "The crystal's structure or ground state is in some doubt; see the notes after the results.", "structure": {"cell": {"a": 9.682, "b": 10.563, "c": 10.694}, "sites": [["La", "8l", 0, 0.3156, 0.2442], ["La", "8m", 0.1926, 0, 0.1598], ["La", "8n", 0.2847, 0.3317, 0], ["Pd", "4g", 0, 0.1988, 0], ["Pd", "4i", 0, 0, 0.3628], ["Ga", "2b", 0, 0.5, 0.5], ["Ga", "2d", 0.5, 0, 0.5]], "relaxed_in": "r²SCAN", "starting_structure": "a calculated one from the Alexandria database"}, "values": {"mean_charges_e": {"La": 0.85, "Pd": -1.68, "Ga": -1.74}, "charges_of_unlike_sites_e": {"La1": 0.65, "La2": 0.94, "La3": 0.96, "Pd1": -1.64, "Pd2": -1.71, "Ga1": -1.94, "Ga2": -1.54}, "mean_basin_volumes_Å3": {"La": 29.8, "Pd": 29.2, "Ga": 36.2}}, "ground_state": {"method": "r²SCAN", "program": "our DFT code", "energy_above_hull_meV_per_atom": 44, "magnetic_order": "none"}, "notes_on_the_results": {"notes": ["The remaining notes are on the crystal's structure and ground state.", "The crystal's relaxation moved far from the starting structure."]}, "run_times": {"this_property": ["Our DFT code, r²SCAN single point with Bader charges (18 atoms, 192 k-points): 43 s on 16 vCPUs (Intel Xeon)."]}}